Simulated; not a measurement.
{"film": "amorphous In–Hf oxide (In:Hf = 5:1)", "defect": "one added H", "series": "Added H atoms in amorphous In–Hf oxide (In:Hf = 5:1), from site to site", "method": "Plane-wave PAW DFT in our DFT code, at the one k-point (¼, ¼, ¼) and at the film's own fixed lattice. r²SCAN found the structures, with the middle of a smooth cutoff at 330 eV in the searches and then at 540 eV. HSE06, DD-PBE0 and HISS are single points at those structures, at 510 eV. DD-PBE0 has 1/ε∞ = 0.243 of exact exchange, by the film's calculated ε∞, and HISS is a double range-separated hybrid. An even number of electrons was relaxed without spin, and then tested for a lower magnetic state in r²SCAN, but in the hybrids only at saddles with a narrow gap. \"HSE06, relaxed\" is no single point, but has each structure converged again in HSE06. At each charge DFT relaxed starting structures about the site, and for a full shell that stayed there a learned potential proposed more. The lowest form at the site was taken, which needn't be the lowest in the cell. Where hops were searched, it then settled, step by step, into any lower minimum that it reaches with its electrons kept, either over less than 0.2 eV or, if that minimum is no hop away, by a way no higher than its lowest hop. Values are for the settled form unless they say otherwise. H was searched throughout one sphere, of radius 3.5 Å about an O, so its forms lie at different places. At +1 it's a hydroxyl. At −1 it was searched as H⁻ on metal, and separately as a hydroxyl beside two electrons that metals trap within 4.2 Å of the H, and a level takes the lower of those in each method unless it says otherwise. That second search mostly began by drawing two metals together as the O between them made way, or by making room for a lone pair on any Sn, Sb or Ge. It had no learned potential, hops or settling, so how fast its form arises is unknown, and charge 0 wasn't started from it. A hop moves an O or H by over 1.5 Å to another site, or changes what an H is bonded to. It keeps any trapped electrons at every minimum and saddle on its way, and in r²SCAN has a barrier back of at least 0.15 eV. Its barrier is r²SCAN's highest saddle over the start, with no zero-point energy or correction for images. Where it has several, those within 0.1 eV of that one were tested too, and some lower ones, as where its prefactor is large. Its rate adds the waiting time over any of them that lengthens the wait by a quarter or more in some method. An untested one may still be the slowest. A rate is along that one way, and counts no time in any minimum but the start. A hop's end may fall further. A single hop may be undone, so these aren't the activation energies of diffusion. Climbing-image nudged elastic bands (NEBs) ran towards the likeliest neighbouring minima. A saddle was sought at each hump, and any that converged was relaxed down both sides, until saddles, or NEBs with no hump, joined the two ends, or a few rounds had run. The lowest hops found are given, with each sort of end in turn. Rates are from harmonic transition-state theory with quantum modes and no thermal expansion, times Skodje and Truhlar's tunnelling factor for a parabolic barrier. A prefactor is one saddle's rate divided by exp(−barrier/kT), so it includes the zero-point energy, which the barrier leaves out. Every method's rate has r²SCAN's prefactor, in which any other mode within 15 cm⁻¹ of zero counts as 15. The modes are the whole cell's, at the lower cutoff. Structures and charges are r²SCAN's. A metal counts as bonded to O and to H within 2.65 and 2.45 Å for In and 2.75 and 2.45 Å for Hf. A bond to O is broken or made if it passes that by 0.15 Å on both sides. Coordinates are in Å from the O, the vacant site, the H or the middle of two H.", "film's_making": "The film is modelled by 6 cubic and periodic cells of 155 atoms, with no surface and no hydrogen of their own. They're fully oxidised (In at +3, Hf at +4), so no cation dopes them, and they have no carriers. A learned potential cooled each from a melt, at 30 K/ps from 1,900 to 700 K, at no pressure. Its cations began mixed at random, and cells so small can't show whether they would separate. 5 more of this film's cells were dropped for beginning to crystallise. r²SCAN relaxed the cells to zero pressure, though a cube keeps a shear stress, mostly of 1 to 2 GPa, and aged them: it put a vacancy (neutral, and +2) or a proton at each O, or a hydride beside each metal atom, relaxed, undid that and relaxed again, and kept forms that were over 0.04 eV lower with no O–O or metal–metal bond. A wider search can still find lower ones. A sputtered or ALD film isn't made so, and its structure may differ.", "known_errors": "A random sample of defects was repeated, across some tens of amorphous oxides of In or Sn with various other cations. At the same structures, 55 r²SCAN barriers differed in VASP by 0.04 eV (root mean square; 5% of their mean). Against the RPA at the same structures, 227 barriers differed by 14% of their mean in r²SCAN, 8% in HSE06, 7% in DD-PBE0 and 18% in HISS (root mean squares). On average r²SCAN's were 7% lower, and HISS's 7% higher. The following tests are of the same methods in amorphous In–Ga–Zn oxides, and not in this film. At 34 sites r²SCAN's search was repeated with twice the effort and another seed. Of their 50 lowest barriers, 37 stayed within 0.05 eV. The rest moved by a median of 24%, and three several-fold, mostly as the defect began in another form. At the full cutoff and with opposite finite differences, 12 hops' r²SCAN prefactors moved by 0.08 of a decade (root mean square; 20%), but the harmonic approximation itself wasn't tested. Converged again in cells eight times as large, in r²SCAN at the lower cutoff, 61 barriers moved by 0.10 eV (root mean square; 12% of their mean), and most where the defect rearranges the film widely. Nine more had saddles whose filled level lay over r²SCAN's conduction edge or within 0.3 eV of it, and at least four of those ionised. Even with their electrons kept at the defect, the nine fell by 25% on average (17% in HSE06 at those structures), and two by over 75%. ", "lab_check": "Nothing that this method gives for defects in this film has been checked against measurements. Against six measured amorphous oxides with Sn or Mg, HSE06's gaps were on average 31% too narrow, and HISS's and DD-PBE0's 12 and 15% off (root mean squares). What follows is of the same method in oxides of In, Ga and Zn alone. We found no measurement of single hops in a film, or of H⁻'s, so only H⁺'s long-range diffusion was tested. For H⁺ in crystalline In₂O₃, HSE06's diffusivity at 450 °C was 6 times the measured one, within our bar of 30 times, but its activation energy was 44% (0.21 eV) too high, which misses our bar of 25%. In amorphous InGaZnO₄, HSE06's diffusivity (a geometric mean of eight cells) was off from four measured ones by a factor of 12 (from the logarithms' root mean square), within the bar of 30, being about 12 times too low at 100 °C and 19 times too high at 400. Its activation energy was 54% (0.44 eV) over the slope through those four, which misses the bar of 25%, and the other methods' were 46 to 68% over. The search was widened after the first comparison, in which HSE06 had a factor of 14 and 61%. The four are from one study, by way of a later paper's figure, of films rich in H whose ratio we took to be 1:1:1, and don't lie on one line: deuterium's slope up to 200 °C is 0.89 eV, and H's from 300 °C is 1.29. In crystalline ZnO, where we set no bar as measured slopes disagree, HSE06's diffusivity at 300 °C was about 85 times two measured ones, which traps may lower. Models of films' anneals and transistors' drift that were built on like calculations have missed their tests against measurements.", "cell": {"atoms": "In50 Hf10 O95", "side_Å": 12.53, "film's_density_g/cm³": 7.47}, "site": "cell 6, site 150, an O that was chosen at random, apart from its cell's others", "charges": [{"charge": "+1", "start": {"hydrogen_is": "a hydroxyl", "hydrogen": [{"nearest_O_Å": 0.987, "next_O_Å": 1.83, "between_those_O_Å": 2.72, "nearest_O's_metals": "In at 2.16 Å (6 O), In at 2.17 Å (5 O), In at 2.23 Å (5 O)", "Bader_charge_e": 0.62}]}, "search": "30 relaxations at neighbouring places, 49 NEBs and 56 saddles", "hops": [{"hop": "the proton moves to another O", "saddles_on_the_way": 4, "at_the_highest": "a rearrangement on the way", "H_moves_Å": [0.72], "film's_change": {"furthest_move": "O by 2.06 Å", "move_over_0.5_Å": "9 O, 3 In and 1 Hf", "bonds_broken": "7 In–O and 2 Hf–O", "bonds_made": "6 In–O and 2 Hf–O"}, "saddle": {"its_unstable_mode_moves_most": "O", "hydrogen": [{"nearest_O_Å": 0.984, "next_O_Å": 1.81, "between_those_O_Å": 2.57, "nearest_O's_metals": "In at 2.20 Å (5 O), In at 2.21 Å (6 O), In at 2.23 Å (6 O)", "Bader_charge_e": 0.6}], "moving_O's_metals": "Hf at 1.87 Å (6 O), In at 2.05 Å (6 O)", "atoms_within_3.5_Å_of_the_moving_O_xyz": "O 0.00 0.00 0.00; Hf 1.47 1.07 0.42; In -1.79 -0.77 -0.62; O -0.42 -2.45 0.18; O 1.00 1.89 -1.51; O 1.95 -0.44 1.79; O -2.04 1.40 -1.19; In 0.38 -1.87 2.09; O 0.33 2.56 1.43; In 1.26 -2.48 -1.05; O -1.19 -0.89 -2.62; In 0.07 0.73 -2.97; In -1.60 2.59 0.41; O -3.04 -0.42 0.98; O 3.24 0.46 -0.50; O -0.89 -0.64 3.22; O 1.58 -1.22 -2.76", "imaginary_wavenumber_cm⁻¹": 122}, "end": {"hydrogen_is": "a hydroxyl", "hydrogen": [{"nearest_O_Å": 0.993, "next_O_Å": 1.68, "between_those_O_Å": 2.62, "nearest_O's_metals": "In at 2.18 Å (5 O), In at 2.32 Å (6 O), In at 2.33 Å (6 O)", "Bader_charge_e": 0.6}]}, "end_over_the_start_eV": {"r²SCAN": 0.28, "HSE06": 0.21, "DD-PBE0": 0.22, "HISS": 0.23, "HSE06, relaxed": 0.21}, "barrier_eV": {"r²SCAN": 1.04, "HSE06": 0.98, "DD-PBE0": 0.98, "HISS": 1.01, "HSE06, relaxed": 0.99}, "barrier's_range_across_methods": {"eV": 0.06, "percent_of_their_mean": 6}, "zero-point_change_eV": 0.03, "rates": {"100 °C": {"prefactor_THz": 0.23, "log10_of_the_rate_per_second": {"r²SCAN": -2.7, "HSE06": -1.9, "DD-PBE0": -1.9, "HISS": -2.3, "HSE06, relaxed": -2.1}, "range_in_decades": 0.8, "H's_rate_over_D's": 1.0}, "250 °C": {"prefactor_THz": 0.27, "log10_of_the_rate_per_second": {"r²SCAN": 1.4, "HSE06": 2.0, "DD-PBE0": 2.0, "HISS": 1.6, "HSE06, relaxed": 1.9}, "range_in_decades": 0.6, "H's_rate_over_D's": 1.0}, "400 °C": {"prefactor_THz": 0.28, "log10_of_the_rate_per_second": {"r²SCAN": 3.7, "HSE06": 4.1, "DD-PBE0": 4.1, "HISS": 3.9, "HSE06, relaxed": 4.0}, "range_in_decades": 0.5, "H's_rate_over_D's": 1.0}}}, {"hop": "the proton moves to another O", "saddles_on_the_way": 5, "at_the_highest": "H turns on its O", "H_moves_Å": [4.24], "film's_change": {"furthest_move": "O by 1.73 Å", "move_over_0.5_Å": "10 O and 3 In", "bonds_broken": "5 In–O and 2 Hf–O", "bonds_made": "8 In–O and 2 Hf–O"}, "saddle": {"its_unstable_mode_moves_most": "H", "hydrogen": [{"nearest_O_Å": 0.967, "next_O_Å": 2.44, "between_those_O_Å": 3.21, "nearest_O's_metals": "In at 2.16 Å (6 O), In at 2.31 Å (5 O), Hf at 2.58 Å (7 O)", "Bader_charge_e": 0.53}], "atoms_within_3.5_Å_of_the_moving_H_xyz": "H 0.00 0.00 0.00; O -0.52 -0.39 -0.72; In 1.14 1.85 0.55; In 0.45 -2.31 -0.49; O 2.36 0.16 0.59; O 0.50 0.71 2.33; In -2.56 0.60 -0.28; O -2.33 -0.15 1.67; O 1.00 2.29 -1.47; O -0.68 -2.58 1.37; In -0.43 -1.07 2.93; O 2.30 -1.21 -1.81; O -1.92 1.20 -2.27; Hf -0.86 -0.43 -3.28; O -0.35 -2.38 -2.52", "imaginary_wavenumber_cm⁻¹": 277}, "end": {"hydrogen_is": "a hydroxyl", "hydrogen": [{"nearest_O_Å": 0.989, "next_O_Å": 1.63, "between_those_O_Å": 2.53, "nearest_O's_metals": "In at 2.20 Å (6 O), In at 2.27 Å (7 O), In at 2.28 Å (6 O)", "Bader_charge_e": 0.59}]}, "end_over_the_start_eV": {"r²SCAN": 0.39, "HSE06": 0.33, "DD-PBE0": 0.33, "HISS": 0.34}, "barrier_eV": {"r²SCAN": 1.42, "HSE06": 1.45, "DD-PBE0": 1.45, "HISS": 1.55, "HSE06, relaxed": 1.44}, "barrier's_range_across_methods": {"eV": 0.12, "percent_of_their_mean": 8}, "zero-point_change_eV": -0.02, "rates": {"100 °C": {"prefactor_THz": 3.2, "log10_of_the_rate_per_second": {"r²SCAN": -6.7, "HSE06": -7.0, "DD-PBE0": -7.0, "HISS": -8.4, "HSE06, relaxed": -6.9}, "range_in_decades": 1.7, "H's_rate_over_D's": 1.3}, "250 °C": {"prefactor_THz": 3.1, "log10_of_the_rate_per_second": {"r²SCAN": -1.2, "HSE06": -1.4, "DD-PBE0": -1.5, "HISS": -2.4, "HSE06, relaxed": -1.4}, "range_in_decades": 1.2, "H's_rate_over_D's": 1.2}, "400 °C": {"prefactor_THz": 3.1, "log10_of_the_rate_per_second": {"r²SCAN": 1.8, "HSE06": 1.7, "DD-PBE0": 1.7, "HISS": 0.9, "HSE06, relaxed": 1.7}, "range_in_decades": 0.9, "H's_rate_over_D's": 1.2}}, "notes": ["At the end, relaxing in HSE06 led to another structure, with a move of 0.7 Å, so that has no value."]}, {"hop": "the proton moves to another O", "saddles_on_the_way": 7, "at_the_highest": "H turns on its O", "H_moves_Å": [4.25], "film's_change": {"furthest_move": "O by 2.00 Å", "move_over_0.5_Å": "10 O and 4 In", "bonds_broken": "6 In–O and 2 Hf–O", "bonds_made": "7 In–O and 2 Hf–O"}, "saddle": {"its_unstable_mode_moves_most": "H", "hydrogen": [{"nearest_O_Å": 0.978, "next_O_Å": 1.9, "between_those_O_Å": 2.59, "nearest_O's_metals": "In at 2.20 Å (6 O), In at 2.21 Å (5 O), In at 2.49 Å (6 O)", "Bader_charge_e": 0.55}], "atoms_within_3.5_Å_of_the_moving_H_xyz": "H 0.00 0.00 0.00; O 0.48 0.72 0.45; O 0.77 -1.25 -1.20; In 1.85 -0.98 0.68; In -1.55 1.55 0.70; Hf 0.21 0.42 -2.42; O -2.07 -1.40 0.39; O -0.83 2.03 -1.38; O -1.61 -0.22 -2.29; In -0.81 -2.61 -0.77; O 0.46 -1.73 2.23; O -1.31 0.69 2.62; In 2.01 2.45 1.40; In -1.93 -1.42 2.53", "imaginary_wavenumber_cm⁻¹": 186}, "end": {"hydrogen_is": "a hydroxyl", "hydrogen": [{"nearest_O_Å": 1.034, "next_O_Å": 1.53, "between_those_O_Å": 2.54, "nearest_O's_metals": "In at 2.18 Å (5 O), Hf at 2.27 Å (7 O), In at 2.39 Å (6 O)", "Bader_charge_e": 0.61}]}, "end_over_the_start_eV": {"r²SCAN": 0.48, "HSE06": 0.42, "DD-PBE0": 0.42, "HISS": 0.45, "HSE06, relaxed": 0.41}, "barrier_eV": {"r²SCAN": 1.46, "HSE06": 1.42, "DD-PBE0": 1.42, "HISS": 1.46, "HSE06, relaxed": 1.42}, "barrier's_range_across_methods": {"eV": 0.05, "percent_of_their_mean": 3}, "zero-point_change_eV": 0.01, "other_saddles_that_slow_it": [{"over_r²SCAN's_highest_eV": {"r²SCAN": -0.02, "HSE06": 0.03, "DD-PBE0": 0.03, "HISS": 0.13}, "imaginary_wavenumber_cm⁻¹": 1032, "zero-point_change_eV": -0.09, "prefactor_THz": {"100 °C": 16.0, "250 °C": 5.0, "400 °C": 2.8}}, {"over_r²SCAN's_highest_eV": {"r²SCAN": -0.04, "HSE06": 0.03, "DD-PBE0": 0.03, "HISS": 0.08}, "imaginary_wavenumber_cm⁻¹": 277, "zero-point_change_eV": -0.02, "prefactor_THz": {"100 °C": 3.2, "250 °C": 3.1, "400 °C": 3.1}}], "rates": {"100 °C": {"prefactor_THz": 0.57, "log10_of_the_rate_per_second": {"r²SCAN": -8.1, "HSE06": -7.6, "DD-PBE0": -7.6, "HISS": -8.7, "HSE06, relaxed": -7.6}, "range_in_decades": 1.1, "H's_rate_over_D's": 1.2}, "250 °C": {"prefactor_THz": 0.59, "log10_of_the_rate_per_second": {"r²SCAN": -2.4, "HSE06": -2.1, "DD-PBE0": -2.1, "HISS": -2.9, "HSE06, relaxed": -2.1}, "range_in_decades": 0.9, "H's_rate_over_D's": 1.2}, "400 °C": {"prefactor_THz": 0.61, "log10_of_the_rate_per_second": {"r²SCAN": 0.7, "HSE06": 0.9, "DD-PBE0": 0.9, "HISS": 0.3, "HSE06, relaxed": 0.9}, "range_in_decades": 0.7, "H's_rate_over_D's": 1.2}}, "notes": ["Its rates, and H's over D's (in r²SCAN), count the other saddles given too, while the barrier and the prefactor beside them are those of r²SCAN's highest alone. A height over it is from single points at both saddles, as the search left them, with spin tested only at a narrow gap. Relaxed HSE06 takes HSE06's."]}], "notes": ["The search ended while the defect was still finding lower forms, so few of this one's hops were tried."]}, {"charge": "−1", "start": {"hydrogen_is": "H on metal", "hydrogen": [{"nearest_O_Å": 2.328, "its_metals": "In at 1.82 Å (4 O), In at 2.25 Å (5 O)", "Bader_charge_e": -0.46}]}, "search": "22 relaxations at neighbouring places, 16 NEBs and 20 saddles", "ionising": "It can give electrons to the conduction band, as it becomes a hydroxyl. In r²SCAN the lowest such way found has its top 0.96 eV over the start. That is only an upper bound, and has no rate, since the band lies well over its true edge at this k-point.", "hops": [{"hop": "H moves among the metals", "saddles_on_the_way": 1, "H_moves_Å": [3.17], "film's_change": {"furthest_move": "O by 0.85 Å", "move_over_0.5_Å": "3 O", "bonds_broken": "2 In–O and 1 Hf–O", "bonds_made": "3 In–O"}, "saddle": {"its_unstable_mode_moves_most": "H", "hydrogen": [{"nearest_O_Å": 2.179, "its_metals": "In at 1.77 Å (5 O), In at 2.25 Å (6 O), In at 2.37 Å (5 O)", "Bader_charge_e": -0.43}], "atoms_within_3.5_Å_of_the_moving_H_xyz": "H 0.00 0.00 0.00; In -1.25 -1.13 0.55; O 1.70 0.01 -1.36; In 2.12 -0.25 0.73; O 1.01 1.82 0.89; O -2.13 0.90 0.18; In 0.65 1.89 -1.27; O 0.63 -2.11 1.12; O -1.86 -1.31 -1.54; In -1.06 2.41 1.25; In 0.63 -1.51 -2.62; Hf -2.31 0.54 -2.37", "imaginary_wavenumber_cm⁻¹": 138}, "end": {"hydrogen_is": "H on metal", "hydrogen": [{"nearest_O_Å": 2.239, "its_metals": "In at 1.78 Å (5 O), Hf at 2.00 Å (6 O)", "Bader_charge_e": -0.49}]}, "end_over_the_start_eV": {"r²SCAN": 0.11, "HSE06": 0.07, "DD-PBE0": 0.07, "HISS": -0.06, "HSE06, relaxed": 0.07}, "barrier_eV": {"r²SCAN": 0.67, "HSE06": 0.68, "DD-PBE0": 0.68, "HISS": 0.72, "HSE06, relaxed": 0.68}, "barrier's_range_across_methods": {"eV": 0.05, "percent_of_their_mean": 8}, "zero-point_change_eV": -0.01, "rates": {"100 °C": {"prefactor_THz": 11.0, "log10_of_the_rate_per_second": {"r²SCAN": 4.0, "HSE06": 3.8, "DD-PBE0": 3.8, "HISS": 3.3, "HSE06, relaxed": 3.9}, "range_in_decades": 0.7, "H's_rate_over_D's": 1.1}, "250 °C": {"prefactor_THz": 12.0, "log10_of_the_rate_per_second": {"r²SCAN": 6.6, "HSE06": 6.5, "DD-PBE0": 6.5, "HISS": 6.1, "HSE06, relaxed": 6.5}, "range_in_decades": 0.5, "H's_rate_over_D's": 1.1}, "400 °C": {"prefactor_THz": 12.0, "log10_of_the_rate_per_second": {"r²SCAN": 8.1, "HSE06": 8.0, "DD-PBE0": 8.0, "HISS": 7.7, "HSE06, relaxed": 8.0}, "range_in_decades": 0.4, "H's_rate_over_D's": 1.1}}}, {"hop": "H moves among the metals", "saddles_on_the_way": 2, "H_moves_Å": [2.86], "film's_change": {"furthest_move": "O by 1.26 Å", "move_over_0.5_Å": "6 O and 3 In", "bonds_broken": "5 In–O and 1 Hf–O", "bonds_made": "12 In–O"}, "saddle": {"its_unstable_mode_moves_most": "H", "hydrogen": [{"nearest_O_Å": 2.225, "its_metals": "In at 1.79 Å (5 O), In at 2.09 Å (5 O)", "Bader_charge_e": -0.44}], "atoms_within_3.5_Å_of_the_moving_H_xyz": "H 0.00 0.00 0.00; In -0.15 -1.60 -0.79; In 0.47 2.03 -0.09; O 0.06 1.13 1.92; O 2.22 0.91 0.12; O -1.49 -0.41 -1.87; In -1.00 -0.64 2.35; O -1.36 -2.25 0.92; O -2.79 0.23 1.01; In 2.13 0.28 2.14; O 1.72 -0.77 -2.39; O 1.66 -2.62 -0.34; O 0.97 -1.55 2.72; In -3.00 0.90 -1.01; O 0.42 2.53 -2.11; In 3.16 -0.78 -0.75", "imaginary_wavenumber_cm⁻¹": 96}, "end": {"hydrogen_is": "H on metal", "hydrogen": [{"nearest_O_Å": 2.319, "its_metals": "In at 1.76 Å (5 O), In at 1.89 Å (5 O)", "Bader_charge_e": -0.45}]}, "end_over_the_start_eV": {"r²SCAN": 0.02, "HSE06": 0.1, "DD-PBE0": 0.1, "HISS": 0.09, "HSE06, relaxed": 0.09}, "barrier_eV": {"r²SCAN": 0.79, "HSE06": 0.88, "DD-PBE0": 0.89, "HISS": 0.96, "HSE06, relaxed": 0.87}, "barrier's_range_across_methods": {"eV": 0.18, "percent_of_their_mean": 20}, "zero-point_change_eV": -0.03, "other_saddles_that_slow_it": [{"over_r²SCAN's_highest_eV": {"r²SCAN": -0.07, "HSE06": -0.02, "DD-PBE0": -0.03, "HISS": 0.06}, "imaginary_wavenumber_cm⁻¹": 29, "zero-point_change_eV": -0.04, "prefactor_THz": {"100 °C": 4.5, "250 °C": 3.9, "400 °C": 3.7}}], "rates": {"100 °C": {"prefactor_THz": 1.4, "log10_of_the_rate_per_second": {"r²SCAN": 1.5, "HSE06": 0.2, "DD-PBE0": 0.1, "HISS": -1.4, "HSE06, relaxed": 0.3}, "range_in_decades": 2.9, "H's_rate_over_D's": 1.1}, "250 °C": {"prefactor_THz": 1.3, "log10_of_the_rate_per_second": {"r²SCAN": 4.5, "HSE06": 3.5, "DD-PBE0": 3.5, "HISS": 2.5, "HSE06, relaxed": 3.6}, "range_in_decades": 2.0, "H's_rate_over_D's": 1.1}, "400 °C": {"prefactor_THz": 1.2, "log10_of_the_rate_per_second": {"r²SCAN": 6.2, "HSE06": 5.4, "DD-PBE0": 5.4, "HISS": 4.6, "HSE06, relaxed": 5.5}, "range_in_decades": 1.6, "H's_rate_over_D's": 1.1}}, "notes": ["Its rates, and H's over D's (in r²SCAN), count the other saddle given too, while the barrier and the prefactor beside them are those of r²SCAN's highest alone. A height over it is from single points at both saddles, as the search left them, with spin tested only at a narrow gap. Relaxed HSE06 takes HSE06's."]}]}], "note_on_the_runs": "A run of rough relaxations has up to four, with the time of all and the steps of the longest.", "run_times": ["rough r²SCAN relaxations of a search, in our DFT code, 15 runs (156 atoms): 169 to 1,159 s each on 4 vCPUs (AMD EPYC, Intel Xeon).", "rough r²SCAN bands, with their saddles and descents, in our DFT code, 65 runs (156 atoms): 210 to 8,024 s each on 4 vCPUs (AMD EPYC, Intel Xeon).", "r²SCAN saddle search and single point, in our DFT code, 6 runs (156 atoms): 342 to 1,600 s each on 8 vCPUs (AMD EPYC, Intel Xeon).", "single points in HSE06, DD-PBE0, HISS, with the search for lower states, in our DFT code, 10 runs (156 atoms): 44 to 80 s each on one H100.", "HSE06 saddle search and single point, in our DFT code, 5 runs (156 atoms): 31 to 51 s each on one H100.", "r²SCAN relaxation and single point, in our DFT code, 5 runs (156 atoms): 253 to 841 s each on 8 vCPUs (AMD EPYC, Intel Xeon).", "HSE06 relaxation and single point, in our DFT code, 5 runs (156 atoms): 23 to 31 s each on one H100.", "the whole cell's rough r²SCAN force constants, by finite differences, in our DFT code, 10 runs (156 atoms): 171 to 228 s each on one H100.", "single points in r²SCAN, HSE06, DD-PBE0, HISS, with the search for lower states, in our DFT code, 7 runs (156 atoms): 47 to 133 s each on one H100."]}